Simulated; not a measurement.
{"what": "the O 1s and Hf 4f XPS lines at a defect", "defect": "interstitial H", "place": "4.0 Å into the amorphous HfO₂ from interface 2, amorphous HfO₂ over amorphous SiO₂", "stack": "amorphous HfO₂ on amorphous SiO₂", "series": ["XPS lines: interstitial H in a stack of amorphous HfO₂ on amorphous SiO₂, by its depth at interface 2, amorphous HfO₂ over amorphous SiO₂"], "model": "The clean cell has 225 atoms and is 11.0 × 11.0 Å in the plane. It repeats 12 Å of amorphous HfO₂ and 12 Å of amorphous SiO₂, with no vacuum. The periodic stack has 12 Å of amorphous HfO₂ and 12 Å of amorphous SiO₂, with two abrupt interfaces and no hydrogen. Both glasses were melted and quenched together, with walls to keep their cations from mixing, on the learned potential NEP89, and then annealed on the learned potential PET-MAD, while a restraint kept the layers from polarising along the normal. This one was chosen from 12 that r²SCAN relaxed, by their energies, gaps, built-in fields and odd coordinations. r²SCAN aged it by keeping whichever of 441 local disturbances lowered it, and relaxed its atoms and its period at a fixed area. It is one model of many possible local structures.", "method": "XPS binding energies by ΔSCF in VASP 6.6.1, with plane waves to 420 eV and PAW potentials, in the screened hybrid HSE06, the meta-GGA r²SCAN and the GGA PBEsol, each self-consistent. A binding energy is the total energy with one core electron taken from one atom, less the ground state's, with the atoms held. The valence electrons relax about the hole. The hole is spherical and has no spin, and the other core electrons are frozen, so there are no multiplets, spin–orbit splittings, satellites or widths. The structures were relaxed beforehand in our DFT code's HSE06. The runs have the one k-point (¼, ¼, ¼). The electron leaves the cell, and the hole's periodic images are removed by this study's own solution of Komsa and Pasquarello's model, with the layers' calculated optical permittivities. That leaves a lone hole at its nearest interface, with the thick layer on each side going on for ever, and with any layer of under 8.5 Å between them as it is. No layer has free carriers. The defect has the lowest form that a search found near its site, from starts that were built by rule or proposed by learned potentials. It's named as it was built, and its bonds show what it became. Only a few of the added and near atoms have a hole. Most near ones were picked for a bond to an added atom or for the largest change of their potential in our DFT code, so they aren't typical. Each charge has the spin that a search for lower electronic states found in our DFT code, and keeps it with the hole. Of the charges that stayed at the defect, those given are up to three that HSE06 has lowest as the Fermi level crosses the gap of amorphous HfO₂, with the one at its top, and the neutral one of a bare O vacancy. None under −4 was tried, and those over +4 only for some impurities and added protons. The defect's own images are removed by that model too, with static permittivities, and its cell is lined up with the clean stack at the far atoms. The PAW files are H, Hf_sv_GW, O and Si_GW. VASP's warning from BRMIX comes once, as a charged cell's run starts from neutral atoms' densities, and is harmless there. Where mixing didn't settle, a run went on by direct minimisation, and any error from FEXCP is that first try's.", "known_errors": "Against measurements, this study's HSE06 values (r²SCAN's at metals) were off on average by 0.32 eV (28.4%) in 55 shifts of atoms at interfaces or defects (with the right sign in 50 of the 51 of 0.3 eV or more), 0.33 eV (12.1%) in 16 shifts between layers (with the right sign in 16 of the 16 of 0.3 eV or more) and 0.42 eV (42% of a typical shift of 1 eV) in 38 lines counted from another element's or from a metal's Fermi level. Our marks are 25% with nine right signs in ten for each of the first two groups, and 0.5 eV for the third. By those, the first misses. Without GeO₂'s values, whose miss led us to change Ge's PAW file, the first group was 0.29 eV (26.6%) off, and the first misses. 49 more measured values have no calculated one. A measured peak's assignment to a bonding is itself often inferred, and some were measured on another shell, as Ga's and Ge's 3d. Of the shifts in the first two groups, O's 12 were 0.50 eV (32.1%) off. As a test of the frozen core, HSE06's shifts between gas molecules were set against all-electron ΔSCF in PySCF: O 1s was, on average over 15 shifts, 0.02 eV (1%) off; Hf 4f was, on average over 3 shifts, 0.29 eV (21%) too large. In r²SCAN, a cell of twice the area moved six shifts in three clean stacks by up to 0.04 eV (4% of a shift of 1 eV), and a 4 × 4 mesh of k-points by up to 0.01. A shift between two layers includes this model's interface dipole. Its error can only be judged from the band offsets, which have the functional's own error too. In our DFT code's HSE06 its barrier for holes from amorphous HfO₂ into amorphous SiO₂, as a mean over its interfaces, is 0.37 eV (36%) under the median of 2 laboratories' measurements. Over this study's defects the size checks average 0.02, 0.03 and 0.07 eV at charges 0, ±1 and ±2 (about 9, 3 and 6% of the initial-state changes), though far-reaching forms have none. At ±3 and ±4, where few have one, the correction for the defect's images averages 0.4 eV (25%). No higher charge has one, so those are the least sure. ", "notes": ["With the defect in charge +1, 5 bonds beyond the defect's own atoms have formed or broken, so the changes include a rearrangement of the stack.", "With the defect in charge −1, 5 bonds beyond the defect's own atoms have formed or broken, so the changes include a rearrangement of the stack."], "conventions": "A shift is positive where the binding energy is higher, and counts from a layer's mean line in the clean stack: O 1s and Hf 4f from that of the amorphous HfO₂. A mean line is that of the layer's regular inner atoms, with their mean initial state and the mean screening of up to three of them. A shift's initial-state part is that of the core's Kohn–Sham level in the ground state, and its final-state part is the rest, which comes from how the hole is screened. Each binding energy is calculated as a difference from the same line in a gas, and put on an absolute scale by the measured O 1s at 539.9 eV in H₂O (as given in Huang, J. Chem. Theory Comput., 20, 7990, 2024). A shift uses no measured value. The valence edge of amorphous HfO₂ is its bulk's, at the layer's middle in the clean stack, in each functional's own bands, and a crystal's includes spin–orbit coupling. Its distance from this cell's last filled level is our DFT code's, with r²SCAN's for PBEsol. A measurement from the Fermi level is higher by that level's height over the edge. An IAO charge is an atom's charge in our DFT code's intrinsic atomic orbitals, in HSE06, without the hole. Atoms keep their numbers in the clean stack. A depth counts from the plane that divides two layers, which an interface's own atoms can lie on either side of. Interface 1 is amorphous HfO₂ under amorphous SiO₂. Interface 2 is amorphous HfO₂ over amorphous SiO₂. Added atoms follow the last. A change is an atom's binding energy with the defect, less its own in the clean stack. Places in Å count from the defect's centre, with z across the layers.", "mean_lines_of_the_clean_stack": [{"line": "Hf 4f", "layer": "amorphous HfO₂", "inner_atoms": 22, "of_which_a_hole_counts_in_the_mean": 3, "shift_eV": "the zero", "Hf 4f binding energy from the valence edge of amorphous HfO₂, less that of gaseous HfF₄ from the vacuum, eV": {"HSE06": -11.5, "r²SCAN": -10.71, "PBEsol": -10.43}, "standard_deviation_of_their_initial_state_shifts_in_PBEsol_eV": 0.26, "slope_of_the_layer's_initial_state_shifts_along_z_in_PBEsol_eV_per_nm": -0.24, "part of the line that is screening by the other layers, in the continuum model, eV": 0.05}, {"line": "O 1s", "layer": "amorphous HfO₂", "inner_atoms": 38, "of_which_a_hole_counts_in_the_mean": 3, "shift_eV": "the zero", "O 1s binding energy from the valence edge of amorphous HfO₂, eV": {"HSE06": 527.54, "r²SCAN": 528.27, "PBEsol": 528.68}, "standard_deviation_of_their_initial_state_shifts_in_PBEsol_eV": 0.28, "slope_of_the_layer's_initial_state_shifts_along_z_in_PBEsol_eV_per_nm": -0.24, "part of the line that is screening by the other layers, in the continuum model, eV": 0.06}, {"line": "O 1s", "layer": "amorphous SiO₂", "inner_atoms": 34, "of_which_a_hole_counts_in_the_mean": 3, "shift_eV": {"HSE06": 1.75, "r²SCAN": 1.81, "PBEsol": 1.71}, "O 1s binding energy from the valence edge of amorphous HfO₂, eV": {"HSE06": 529.28, "r²SCAN": 530.08, "PBEsol": 530.39}, "standard_deviation_of_their_initial_state_shifts_in_PBEsol_eV": 0.18, "slope_of_the_layer's_initial_state_shifts_along_z_in_PBEsol_eV_per_nm": -0.17, "part of the line that is screening by the other layers, in the continuum model, eV": -0.1}], "the_same_atoms_in_the_clean_stack": [{"atom": "O92", "place": "3.0 Å into the amorphous HfO₂ from interface 2", "bonds_angstrom": {"Hf22": 2.085, "Hf13": 2.087, "Hf28": 2.094}, "bond_angles_degrees": [104, 108, 130], "iao_charge": -0.78, "O 1s shift, eV": {"HSE06": -0.12, "r²SCAN": -0.12, "PBEsol": -0.14}, "parts_of_PBEsol's_shift_eV": {"initial_state": -0.16, "final_state": 0.02}}, {"atom": "Hf15", "place": "3.5 Å into the amorphous HfO₂ from interface 2", "bonds_angstrom": {"O73": 1.986, "O103": 1.995, "O102": 2.022, "O55": 2.178, "O187": 2.188, "O63": 2.211}, "iao_charge": 1.54, "Hf 4f shift, eV": {"HSE06": -0.02, "r²SCAN": 0.0, "PBEsol": 0.01}, "parts_of_PBEsol's_shift_eV": {"initial_state": -0.02, "final_state": 0.03}}, {"atom": "O184", "place": "5.3 Å into the amorphous HfO₂ from interface 2", "bonds_angstrom": {"Hf13": 2.061, "Hf9": 2.081, "Hf7": 2.378}, "bond_angles_degrees": [93, 132, 133], "iao_charge": -0.79, "O 1s shift, eV": {"HSE06": -0.17, "r²SCAN": -0.16, "PBEsol": -0.15}, "parts_of_PBEsol's_shift_eV": {"initial_state": 0.01, "final_state": -0.16}}], "with_the_defect": [{"charge": "+1", "net_spin_moment_mu_B": 0, "Fermi levels at which our DFT code's HSE06 has it lowest of the charges that stayed at the defect, in eV over the valence edge of amorphous HfO₂ where that layer comes nearest, in a gap of 5.55 eV": [0.0, 4.01], "place": "4.0 Å into the amorphous HfO₂ from interface 2", "new_bonds_angstrom": {"Hf13–O70": 2.24, "Hf22–O216": 2.65, "Hf27–O105": 2.72, "O92–H226": 0.97}, "broken_bonds_angstrom": {"Hf27–O70": 3.19, "Hf31–O85": 2.84}, "atoms_with_a_hole": [{"atom": "O92", "which": "bonded to the added H", "place": "3.2 Å into the amorphous HfO₂ from interface 2", "bonds_angstrom": {"H226": 0.974, "Hf28": 2.181, "Hf22": 2.307, "Hf13": 2.326}, "iao_charge": -0.76, "O 1s shift, eV": {"HSE06": 2.22, "r²SCAN": 2.2, "PBEsol": 2.0}, "parts_of_PBEsol's_shift_eV": {"initial_state": 1.32, "final_state": 0.68}, "change_eV": {"HSE06": 2.34, "r²SCAN": 2.32, "PBEsol": 2.14}, "parts_of_PBEsol's_change_eV": {"initial_state": 1.47, "final_state": 0.67}}, {"atom": "Hf15", "which": "3.7 Å from the defect's centre", "place": "3.5 Å into the amorphous HfO₂ from interface 2", "bonds_angstrom": {"O73": 1.975, "O102": 2.002, "O103": 2.022, "O55": 2.196, "O187": 2.198, "O63": 2.201}, "iao_charge": 1.54, "Hf 4f shift, eV": {"HSE06": 0.14, "r²SCAN": 0.14, "PBEsol": 0.13}, "parts_of_PBEsol's_shift_eV": {"initial_state": 0.12, "final_state": 0.01}, "change_eV": {"HSE06": 0.15, "r²SCAN": 0.15, "PBEsol": 0.12}, "parts_of_PBEsol's_change_eV": {"initial_state": 0.14, "final_state": -0.02}}, {"atom": "O184", "which": "2.5 Å from the defect's centre", "place": "5.2 Å into the amorphous HfO₂ from interface 2", "bonds_angstrom": {"Hf9": 2.056, "Hf13": 2.198, "Hf7": 2.412, "Hf37": 2.647}, "iao_charge": -0.83, "O 1s shift, eV": {"HSE06": -0.25, "r²SCAN": -0.24, "PBEsol": -0.23}, "parts_of_PBEsol's_shift_eV": {"initial_state": -0.04, "final_state": -0.19}, "change_eV": {"HSE06": -0.07, "r²SCAN": -0.08, "PBEsol": -0.08}, "parts_of_PBEsol's_change_eV": {"initial_state": -0.04, "final_state": -0.04}}], "near_atoms_angstrom": {"H226": [0.0, 0.0, 0.0], "O92": [-0.04, -0.49, -0.84], "O108": [0.07, 1.25, 1.59], "O184": [-2.02, -0.75, 1.19], "O89": [-0.09, 2.46, -1.14], "O113": [-0.31, -2.71, 0.24], "Hf28": [-0.41, 0.72, -2.61], "Hf13": [-2.01, -1.73, -0.77], "O55": [2.53, -1.05, 0.41], "Hf22": [1.49, -2.22, -0.88], "O103": [2.33, 2.16, -0.1], "Hf7": [-2.03, 1.5, 2.05], "Hf35": [0.61, 0.23, 3.21], "O183": [-2.25, 1.43, -2.07], "Hf2": [0.89, 3.12, 0.97], "O216": [0.72, -1.11, -3.16], "O212": [-2.05, -0.93, -2.67], "Hf15": [3.58, 0.63, -0.52]}, "PBEsol's initial-state changes of the near atoms' lines, with no hole, eV": {"O92 1s": 1.47, "O108 1s": 0.37, "O184 1s": -0.04, "O89 1s": 0.23, "O113 1s": 0.09, "Hf28 4f": 0.4, "Hf13 4f": 0.29, "O55 1s": 0.16, "Hf22 4f": 0.49, "O103 1s": 0.33, "Hf7 4f": 0.13, "Hf35 4f": 0.16, "O183 1s": 0.11, "Hf2 4f": 0.32, "O216 1s": 0.66, "O212 1s": 0.2}}, {"charge": "−1", "net_spin_moment_mu_B": 0, "Fermi levels at which our DFT code's HSE06 has it lowest of the charges that stayed at the defect, in eV over the valence edge of amorphous HfO₂ where that layer comes nearest, in a gap of 5.55 eV": [4.02, 5.55], "place": "2.9 Å into the amorphous HfO₂ from interface 2", "new_bonds_angstrom": {"Hf13–O70": 2.25, "Hf15–H226": 1.9, "Hf22–O216": 2.42, "Hf22–H226": 2.07, "Hf27–O105": 2.33, "Hf28–H226": 2.36}, "broken_bonds_angstrom": {"Hf27–O70": 3.28, "Hf31–O85": 2.96}, "atoms_with_a_hole": [{"atom": "O92", "which": "2.1 Å from the defect's centre", "place": "3.0 Å into the amorphous HfO₂ from interface 2", "bonds_angstrom": {"Hf13": 2.011, "Hf28": 2.047, "Hf22": 2.067}, "bond_angles_degrees": [112, 113, 118], "iao_charge": -0.72, "O 1s shift, eV": {"HSE06": -0.55, "r²SCAN": -0.55, "PBEsol": -0.49}, "parts_of_PBEsol's_shift_eV": {"initial_state": -0.57, "final_state": 0.08}, "change_eV": {"HSE06": -0.44, "r²SCAN": -0.42, "PBEsol": -0.35}, "parts_of_PBEsol's_change_eV": {"initial_state": -0.41, "final_state": 0.06}}, {"atom": "Hf15", "which": "bonded to the added H", "place": "3.5 Å into the amorphous HfO₂ from interface 2", "bonds_angstrom": {"H226": 1.903, "O102": 1.977, "O73": 2.005, "O103": 2.067, "O55": 2.189, "O187": 2.334, "O63": 2.498}, "iao_charge": 1.45, "Hf 4f shift, eV": {"HSE06": -0.49, "r²SCAN": -0.46, "PBEsol": -0.42}, "parts_of_PBEsol's_shift_eV": {"initial_state": -0.34, "final_state": -0.08}, "change_eV": {"HSE06": -0.48, "r²SCAN": -0.46, "PBEsol": -0.43}, "parts_of_PBEsol's_change_eV": {"initial_state": -0.32, "final_state": -0.11}}, {"atom": "O184", "which": "4.5 Å from the defect's centre", "place": "5.3 Å into the amorphous HfO₂ from interface 2", "bonds_angstrom": {"Hf9": 2.031, "Hf13": 2.299, "Hf7": 2.312, "Hf37": 2.688}, "iao_charge": -0.81, "O 1s shift, eV": {"HSE06": -0.77, "r²SCAN": -0.72, "PBEsol": -0.68}, "parts_of_PBEsol's_shift_eV": {"initial_state": -0.48, "final_state": -0.2}, "change_eV": {"HSE06": -0.6, "r²SCAN": -0.57, "PBEsol": -0.52}, "parts_of_PBEsol's_change_eV": {"initial_state": -0.49, "final_state": -0.03}}], "near_atoms_angstrom": {"H226": [0.0, 0.0, 0.0], "Hf15": [1.75, 0.49, 0.56], "Hf22": [-0.33, -2.04, 0.19], "O92": [-1.97, -0.78, 0.14], "O55": [0.94, -1.26, 1.6], "O102": [1.98, -0.55, -1.11], "Hf28": [-1.85, 0.65, -1.32], "O115": [-0.05, 1.59, -1.77], "O216": [-0.73, -1.16, -2.03], "O103": [0.82, 2.27, 1.02], "O89": [-1.65, 2.35, 0.1], "O187": [2.28, 2.06, -1.09], "Hf21": [1.65, 0.89, -2.72], "O108": [-1.54, 1.22, 2.8], "Hf31": [0.63, 3.29, -0.81], "O112": [1.63, -3.16, -0.43], "O73": [2.84, 0.24, 2.22], "O184": [-3.7, -0.82, 2.38]}, "PBEsol's initial-state changes of the near atoms' lines, with no hole, eV": {"Hf15 4f": -0.32, "Hf22 4f": -0.21, "O92 1s": -0.41, "O55 1s": -0.29, "O102 1s": -0.54, "Hf28 4f": -0.04, "O115 1s": -0.26, "O216 1s": 0.43, "O103 1s": 0.04, "O89 1s": 0.0, "O187 1s": -0.23, "Hf21 4f": -0.45, "O108 1s": 0.03, "Hf31 4f": -0.35, "O112 1s": -0.39, "O73 1s": -0.19}}], "agreement_of_the_functionals_on_the_changes": {"margin": 0.1, "all methods": {"on_each_atom's_sign": {"agree": 5, "disagree": 0, "too_close_to_tell": 1}, "on_each_pair's_order": {"agree": 13, "disagree": 0, "too_close_to_tell": 2}}, "r²SCAN against HSE06": {"on_each_atom's_sign": {"agree": 5, "disagree": 0, "too_close_to_tell": 1}, "on_each_pair's_order": {"agree": 14, "disagree": 0, "too_close_to_tell": 1}, "mean_difference": 0.00667, "mean_absolute_difference_as_percent_of_the_mean_size": 2.5, "mean_absolute_difference_in_changes_between_atoms_as_percent_of_their_mean_size": 2.1}, "PBEsol against HSE06": {"on_each_atom's_sign": {"agree": 5, "disagree": 0, "too_close_to_tell": 1}, "on_each_pair's_order": {"agree": 13, "disagree": 0, "too_close_to_tell": 2}, "mean_difference": -0.00333, "mean_absolute_difference_as_percent_of_the_mean_size": 11.3, "mean_absolute_difference_in_changes_between_atoms_as_percent_of_their_mean_size": 10.8}}, "median minutes for one hole on 32 CPUs, with each functional starting from the last one's orbitals": {"PBEsol": 5.0, "r²SCAN": 5.4, "HSE06": 32.8}, "run_times": ["single points of the ground state in VASP, in PBEsol, then r²SCAN, then HSE06, 3 runs (225 to 226 atoms): 2,423 to 2,512 s each on 32 vCPUs (AMD EPYC, Intel Xeon).", "single points with a core hole in VASP, in PBEsol, then r²SCAN, then HSE06, 18 runs (225 to 226 atoms): 1,504 to 5,924 s each on 32 vCPUs (AMD EPYC, Intel Xeon)."]}